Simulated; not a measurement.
{"formula": "RaZnOS", "space_group": "Cmcm", "property": "orbital make-up of the electronic states", "method": {"name": "r²SCAN, with Löwdin's projections of the states", "program": "our DFT code", "known_error": "In our tests on 61 crystals, our DFT code and VASP agreed within 0.05 eV on a centre and 1 point on a share nine times in ten, but another choice of orbitals often changes a share by 10 to 60% of itself, and typically moves a centre by 0.1 eV, or by 0.3 for an early metal's d and 0.7 for a metal's p."}, "notes": ["Our DFT code projects the states on free atoms' orbitals, made orthogonal by Löwdin's method, and our own script averages over energy, so counts and shares are approximate.", "A shell's centre is the mean energy of the middle 80% of its filled states, over all its element's atoms, and its marks are the means around their 10% and 90% points. Its count includes its share of the bonds, so a formally empty shell has one too.", "What a shell has below the lowest energy that is counted, as in the 2s bands of N, O and F, is left out, so its count can be short.", "In our tests against measurement (in arXiv:1505.05245 and arXiv:2007.11150), r²SCAN put the d states of Zn and Cd 1.6 to 3.2 eV too high.", "Energies are from the valence-band top, and states are counted down to −12 eV, or −17 for Zn 3d. A shell may have gaps between its marks, so its centre is a mean and needn't be a level. Weight in a distant band can pull a mark far out, and the centre too.", "The shares of the highest filled and the lowest empty state are means over any states that are degenerate with them. Those within 0.3 eV can differ, since a flatter band nearby can outweigh that state.", "The empty d shell of Ra is projected on for the shares, and not for the counts.", "The d shell of Ra is wide enough to take in part of the neighbours' states, so its weight in the filled states can be too high.", "The values leave out spin–orbit coupling.", "The remaining notes are on the crystal's structure and ground state.", "Nearly all the compounds of Ra from which the hull is built are copies of like elements' compounds, so a missing competing phase is likelier than usual.", "The gap in r²SCAN is typically 20 to 30% too narrow, by our tests."], "caution": "Some of these results are doubtful; see the notes after them.", "structure": {"cell": {"a": 4.01, "b": 13.212, "c": 6.261}, "sites": [["Ra", "4c", 0, 0.3897, 0.25], ["Zn", "4c", 0, 0.0927, 0.25], ["O", "4a", 0, 0, 0], ["S", "4c", 0, 0.6858, 0.25]], "relaxed_in": "r²SCAN", "starting_structure": "a calculated one, made by putting other elements into a structure from the Materials Project or the Crystallography Open Database, with its cell estimated from like compounds, by learned potentials and a fit to DFT's volumes"}, "values": {"filled_shells": {"Zn 3d": {"electrons_per_atom": 9.9, "centre_eV": -5.76, "lower_mark_eV": -6.3, "upper_mark_eV": -4.4}, "O 2p": {"electrons_per_atom": 5.4, "centre_eV": -2.08, "lower_mark_eV": -5.5, "upper_mark_eV": -0.8}, "S 3p": {"electrons_per_atom": 5.3, "centre_eV": -1.81, "lower_mark_eV": -4.5, "upper_mark_eV": -0.7}}, "shares_within_0.3_eV_of_the_valence_band_top_percent": {"S 3p": 61, "O 2p": 28, "Zn 3d": 6, "Ra 6d": 1, "the rest": 4}, "shares_within_0.3_eV_of_the_conduction_band_bottom_percent": {"Ra 6d": 19, "S 3p": 5, "O 2p": 1, "the rest": 74}, "shares_of_the_highest_filled_state_percent": {"S 3p": 62, "O 2p": 28, "Zn 3d": 6, "the rest": 3}, "shares_of_the_lowest_empty_state_percent": {"Ra 6d": 6, "S 3p": 3, "the rest": 91}}, "ground_state": {"method": "r²SCAN", "program": "our DFT code", "energy_above_hull_meV_per_atom": 0, "magnetic_order": "none"}, "notes_on_the_results": {"notes": ["The rest of the states lies in shells that aren't named, such as most elements' outer s, or in no orbital, as between the atoms. At the conduction-band bottom it is so large that the named shells are a poor description. Most metals' empty p shells aren't projected on, so their neighbours' counts and shares take in part of that weight."]}, "run_times": {"this_property": ["Our DFT code, r²SCAN single point with density of states, 2 runs (8 atoms, 196 k-points, 2,025-point k-mesh for the density of states): 19 s each on 16 vCPUs (Intel Xeon).", "Of these, the runs added for the analysis of the shells (methods run: r²SCAN) used 5.1 vCPU-minutes.", "Of these, the runs added for the analysis of the band edges (methods run: r²SCAN) used 5.1 vCPU-minutes.", "A calculation may also rest on runs that weren't added for it."]}}